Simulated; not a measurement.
{"formula": "Rh7Bi4S4", "space_group": "C2/m", "property": "orbital make-up of the electronic states", "method": {"name": "r²SCAN, with Löwdin's projections of the states", "program": "our DFT code", "known_error": "In our tests on 61 crystals, our DFT code and VASP agreed within 0.05 eV on a centre and 1 point on a share nine times in ten, but another choice of orbitals often changes a share by 10 to 60% of itself, and typically moves a centre by 0.1 eV, or by 0.3 for an early metal's d and 0.7 for a metal's p."}, "notes": ["Our DFT code projects the states on free atoms' orbitals, made orthogonal by Löwdin's method, and our own script averages over energy, so counts and shares are approximate.", "A shell's centre is the mean energy of the middle 80% of its filled states, over all its element's atoms, and its marks are the means around their 10% and 90% points. Its count includes its share of the bonds, so a formally empty shell has one too.", "Energies are from the Fermi level, and states are counted down to −12 eV, or −17 for Bi 6s, Bi 6p and S 3p. A shell may have gaps between its marks, so its centre is a mean and needn't be a level. Weight in a distant band can pull a mark far out, and the centre too.", "Densities of states are of both spins, and are converged to about 5%, except beside narrow peaks and in dips. Those at the Fermi level are averaged over about 0.1 eV, so beside a steep edge they take in its tail.", "The rest of the states lies in shells that aren't named, such as most elements' outer s, or in no orbital, as between the atoms. Most metals' empty p shells aren't projected on, so their neighbours' counts and shares take in part of that weight.", "These states are calculated without spin–orbit coupling, which would split Bi 6p."], "values": {"filled_shells": {"Rh 4d": {"electrons_per_atom": 8.3, "centre_eV": -2.63, "lower_mark_eV": -5.3, "upper_mark_eV": -0.9}, "Bi 6s": {"electrons_per_atom": 1.8, "centre_eV": -11.45, "lower_mark_eV": -12.0, "upper_mark_eV": -6.3}, "Bi 6p": {"electrons_per_atom": 2.9, "centre_eV": -3.57, "lower_mark_eV": -5.9, "upper_mark_eV": -1.0}, "S 3p": {"electrons_per_atom": 4.4, "centre_eV": -4.8, "lower_mark_eV": -6.6, "upper_mark_eV": -1.2}}, "states_at_the_fermi_level_per_eV_per_atom": 0.51, "mean_states_per_eV_per_atom_in_ranges_from_the_fermi_level": {"−1.5 to 0 eV": 0.76, "−0.3 to 0 eV": 0.46, "0 to 0.3 eV": 0.48, "0 to 1.5 eV": 0.42}, "shares_at_the_fermi_level_percent": {"Rh 4d": 61, "Bi 6p": 17, "S 3p": 11, "Bi 6s": 5, "the rest": 5}, "states_at_the_fermi_level_per_eV_per_atom_of_its_element": {"Rh 4d": 0.67, "Bi 6s": 0.1, "Bi 6p": 0.33, "S 3p": 0.21}}, "structure": {"cell": {"a": 11.505, "b": 7.973, "c": 7.903, "beta": 127.24}, "sites": [["Rh", "2a", 0, 0, 0], ["Rh", "4f", 0.25, 0.25, 0.5], ["Rh", "4h", 0, 0.1888, 0.5], ["Rh", "4i", 0.4763, 0, 0.1574], ["Bi", "4i", 0.247, 0, 0.7507], ["Bi", "4i", 0.3097, 0, 0.3061], ["S", "8j", 0.0063, 0.2125, 0.2124]], "relaxed_in": "r²SCAN", "starting_structure": "a calculated one from the Materials Cloud three-dimensional crystals database, as copied in the data set Massive Atomic Diversity"}, "ground_state": {"method": "r²SCAN", "program": "our DFT code", "energy_above_hull_meV_per_atom": 8, "magnetic_order": "none"}, "notes_on_the_results": {"notes": ["Within 1.5 eV of the Fermi level the density of states, per eV and atom and averaged over about 0.1 eV, is highest (1.36) at the lower end of that range. Within 1.5 eV of the Fermi level it is lowest (0.33) at +1.25 eV."]}, "run_times": {"this_property": ["Our DFT code, r²SCAN single point with density of states (15 atoms, 7×7×7 k-mesh, 12×12×12 k-mesh for the density of states): 86 s on 16 vCPUs (AMD EPYC)."]}}